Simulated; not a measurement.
{"formula": "Ni3OF5", "space_group": "P1", "property": "orbital make-up of the electronic states", "method": {"name": "r²SCAN+U (U = 2.4 eV on Ni), with Löwdin's projections of the states", "program": "our DFT code", "known_error": "In our tests on eleven compounds of Cr to Ni, VASP's U, which acts on other orbitals than our DFT code's, gave the d states 1 to 9 points more of the valence edge, in one made the lowest empty state another band's, and moved the d states' centre up by up to 0.4 eV and the anion's p down by up to 0.6 in the five where those were compared, while another choice of orbitals often changes a share by 10 to 60% of itself."}, "notes": ["Our DFT code projects the states on free atoms' orbitals, made orthogonal by Löwdin's method, and our own script averages over energy, so counts and shares are approximate.", "A shell's centre is the mean energy of the middle 80% of its filled states, over all its element's atoms, and its marks are the means around their 10% and 90% points. Its count includes its share of the bonds, so a formally empty shell has one too.", "What a shell has below the lowest energy that is counted, as in the 2s bands of N, O and F, is left out, so its count can be short.", "Energies are from the valence-band top, and states are counted down to −12 eV. A shell may have gaps between its marks, so its centre is a mean and needn't be a level. Weight in a distant band can pull a mark far out, and the centre too.", "The U lowers the filled states of the shell that it acts on and raises the empty ones, so these figures depend on its size.", "The shares of the highest filled and the lowest empty state are means over any states that are degenerate with them. Those within 0.3 eV can differ, since a flatter band nearby can outweigh that state.", "The rest of the states lies in shells that aren't named, such as most elements' outer s, or in no orbital, as between the atoms. Most metals' empty p shells aren't projected on, so their neighbours' counts and shares take in part of that weight.", "The remaining notes are on the crystal's structure and ground state.", "In our tests on five chlorides and bromides, the gap in r²SCAN with a U was up to 1.5 eV too narrow. We have tested no fluoride, whose gap may be several eV too narrow.", "r²SCAN+U can choose the wrong magnetic order, or give one to a crystal that really has none."], "values": {"filled_shells": {"Ni 3d": {"electrons_per_atom": 8.1, "centre_eV": -2.37, "lower_mark_eV": -5.5, "upper_mark_eV": -0.8}, "O 2p": {"electrons_per_atom": 4.8, "centre_eV": -2.98, "lower_mark_eV": -5.7, "upper_mark_eV": -0.6}, "F 2p": {"electrons_per_atom": 5.7, "centre_eV": -3.76, "lower_mark_eV": -5.8, "upper_mark_eV": -1.4}}, "shares_within_0.3_eV_of_the_valence_band_top_percent": {"Ni 3d": 39, "O 2p": 37, "F 2p": 22, "the rest": 2}, "shares_within_0.3_eV_of_the_conduction_band_bottom_percent": {"O 2p": 74, "Ni 3d": 21, "F 2p": 2, "the rest": 2}, "shares_of_the_highest_filled_state_percent": {"Ni 3d": 40, "O 2p": 38, "F 2p": 20, "the rest": 2}, "shares_of_the_lowest_empty_state_percent": {"O 2p": 70, "Ni 3d": 25, "F 2p": 2, "the rest": 3}}, "structure": {"cell": {"a": 4.652, "b": 5.566, "c": 7.677, "alpha": 86.13, "beta": 90, "gamma": 90.03}, "sites": [["Ni", "1a", 0, 0, 0], ["Ni", "1a", 0, 0.6713, 0.3219], ["Ni", "1a", 0.5037, 0.4959, 0.9886], ["Ni", "1a", 0.512, 0.8402, 0.6576], ["Ni", "1a", 0.5253, 0.1594, 0.3291], ["Ni", "1a", 0.9984, 0.3237, 0.6537], ["O", "1a", 0.7041, 0.1272, 0.558], ["O", "1a", 0.8127, 0.961, 0.2259], ["F", "1a", 0.2026, 0.0323, 0.7651], ["F", "1a", 0.2043, 0.3657, 0.4215], ["F", "1a", 0.2064, 0.6982, 0.091], ["F", "1a", 0.3047, 0.8665, 0.4271], ["F", "1a", 0.3097, 0.5321, 0.7532], ["F", "1a", 0.3148, 0.1966, 0.0964], ["F", "1a", 0.704, 0.7953, 0.8912], ["F", "1a", 0.7044, 0.462, 0.2222], ["F", "1a", 0.8083, 0.6277, 0.5572], ["F", "1a", 0.8119, 0.2981, 0.8909]], "relaxed_in": "r²SCAN+U (U = 2.4 eV on Ni)", "starting_structure": "a calculated one from the Alexandria database"}, "ground_state": {"method": "r²SCAN+U", "program": "our DFT code", "energy_above_hull_meV_per_atom": 68, "magnetic_order": "antiferromagnetic"}, "run_times": {"this_property": ["Our DFT code, r²SCAN+U single point with density of states (36 atoms, 4×4×4 k-mesh, 8×8×8 k-mesh for the density of states, spin-polarised): 5.7 min on 16 vCPUs (AMD EPYC)."]}}